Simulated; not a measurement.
{"formula": "La3Ni2Cu4", "space_group": "C2/m", "property": "optical response and colour of a metal", "method": {"name": "r²SCAN", "program": "dft", "known_error": "In our tests on 21 metals, its reflectance near 633 nm missed the measured one by 4 percentage points in the median, but by 19 to 28 in copper, TiN and AuAl₂, and in an earlier test by 38 in VN."}, "notes": ["The spectrum is that of independent particles, without local fields or spin–orbit coupling. The free electrons' damping isn't calculated, but taken as 0.1 eV. The transitions between bands are smeared by 0.1 eV, and their lifetimes, which would smooth peaks and dips, are left out.", "A reflectance is a flat surface's at normal incidence, and the colour is that of its mirror reflection in daylight. They and ε are means over polarisations. The film is free-standing and has that mean ε, and the sunlight is AM1.5G. The sphere is far smaller than the wavelength, and a value for a range is a mean over photon energy.", "r²SCAN puts the filled d bands of Cu too high, so any transitions from them begin too low, in a true metal by some tenths of an eV. r²SCAN misplaces the f levels of La, so the transitions from or to them are unreliable.", "The lowest plasmon is taken as the first energy at which ε₁ rises through zero with an ε₂ under 2, or under 5 if that zero is sharp. The strongest peak of energy loss can lie far higher. Over 8 eV ε₁ often grazes zero, so the plasmon can be many eV wide, and another zero could have counted. Its energy hasn't been tested against measurement."], "values": {"unscreened_plasma_energy_of_free_electrons_eV": 4.1, "least_unscreened_plasma_energy_over_polarisations_eV": 3.59, "polarisation_of_plasmon_and_onset": "in the direction in which the crystal conducts best", "lowest_plasmon_eV": 11.36, "interband_onset_eV": null, "reflectance_percent": {"450 nm": 55, "550 nm": 55, "633 nm": 57, "650 nm": 57}, "permittivity_at_633_nm": {"ε1": -4.2, "ε2": 18}, "interband_ε2": {"0.5 eV": 46, "0.75 eV": 45, "1 eV": 37, "1.25 eV": 28, "1.5 eV": 24, "2 eV": 17, "3 eV": 12, "5 eV": 4.2}, "plasmonic_quality_−ε1/ε2_at_633_nm": 0.24, "colour_CIELAB": {"L*": 79, "a*": 1, "b*": 0, "C*": 1}, "sunlight_absorbed_by_an_opaque_piece_percent": 39, "daylight_through_a_10_nm_film_percent": 26, "width_of_hyperbolic_range_eV": 0.0, "absorption_of_a_small_sphere_in_water_um2_per_um3": {"400 to 700 nm": 17, "700 to 1350 nm": 5.4}, "mean_interband_ε2_from_800_to_2500_nm": 36}, "structure": {"cell": {"a": 10.82, "b": 4.172, "c": 8.325, "beta": 105.95}, "sites": [["La", "2a", 0, 0, 0], ["La", "4i", 0.3278, 0, 0.3392], ["Ni", "4i", 0.3909, 0, 0.7249], ["Cu", "4i", 0.0503, 0, 0.384], ["Cu", "4i", 0.2796, 0, 0.9414]], "relaxed_in": "r²SCAN", "starting_structure": "a calculated one from the Alexandria database"}, "ground_state": {"method": "r²SCAN", "program": "dft", "energy_above_hull_meV_per_atom": 10, "magnetic_order": "none"}, "notes_on_the_results": {"notes": ["The free electrons' plasma energy is 4.10 eV (4.3 along b, 4.3 at 34° from c and 3.6 at 50° from a). The plasmon is given for light polarised in the direction in which the crystal conducts best. With the transitions between bands, the lowest plasmon lies at 11.36 eV, where that polarisation's ε₁ rises through zero and ε₂, with the free electrons' part, is 0.90.", "Up to 8 eV, the mean ε₂ of the transitions between bands has a local peak of 5.1 at 5.9 eV. For light polarised in the direction in which the crystal conducts best, the ε₂ of the transitions between bands is already over 1 at 0.3 eV, the lowest energy that is looked at, so no onset is given. A clear window, in which it stays under 1 just above the plasmon, is looked for only where the plasmon lies under 5 eV.", "At 633 nm, by axis, ε is −6.4 + 19i along b, −6.2 + 18i at 30° from c and 0.04 + 16i at 46° from a. Depending on the polarisation, the reflectance runs from 50 to 60%, a contrast of 10 points.", "The absorption of a small sphere of it in water has no strong, clear peak between 0.5 and 5 eV, but rises to 125 μm² per μm³ by 5 eV. The sphere's plasmon needs ε₁ near −3.5 and a small ε₂.", "From 1.95 eV to 2.38 eV, ε₁ is negative for one polarisation and positive for another. But to count as hyperbolic it has to be larger in size than ε₂ in both, and no such range is 0.05 eV wide. Within that stretch it comes nearest at 2.20 eV, where ε is −6.5 + 16i at 24° from c and 1.0 + 16i at 40° from a."]}, "run_times": {"this_property": ["r²SCAN single point with independent-particle optics (9 atoms, 384 k-points, 174 bands, k·p interpolation between the k-points): 85 s on 16 vCPUs (AMD EPYC)."]}}